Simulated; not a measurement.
{"formula": "YTiSi3", "space_group": "P6_3/mmc", "property": "relaxed structure and formation energy", "method": {"name": "r²SCAN", "program": "dft", "known_error": "On alloys and other crystals with few anions or none in our tests, it missed measured formation enthalpies by 0.05 eV per atom and volumes by 1.5% on average. Its competing phases and elements may have used any of our builds. Put on one zero, their energies agreed within 0.13 meV per atom in nine of ten, but about one magnetic run in fifty ended in another state."}, "notes": ["A learned potential took the relaxation's first steps, and DFT finished it. No distortion of lower symmetry was looked for, except any that an order of spins or orbitals brings, so the crystal may be unstable against one.", "The hull is built from a list of measured and predicted phases of these elements, in the same method. Most of those were relaxed by a learned potential and then loosely by DFT, which in a few left the potential's cell as it was.", "In our tests the cohesive energies of 22 transition metals missed by 0.4 eV per atom on average, and a compound carries its elements' errors in proportion.", "The states at the Fermi level are averaged over about 0.1 eV.", "The formation energy is relative to hcp Y (ferromagnetic in r²SCAN, unlike the real metal; the moments lower that metal by about 40 meV per Y atom), ω-Ti (lower in r²SCAN than its usual form) and diamond Si.", "The TiSi₂ in the mixture lies 23 meV per atom below its usual form, which is in space group Fddd (COD 1532210).", "Our list of phases has no other structure of this formula, so none was compared."], "values": {"formation_energy_eV_per_atom": -0.635, "energy_above_hull_meV_per_atom": 73, "cohesive_energy_eV_per_atom": 5.2, "band_gap_eV": 0.0, "states_at_fermi_level_per_eV_per_atom": 0.25, "unenhanced_sommerfeld_coefficient_mJ_per_K2_per_mol_of_atoms": 0.58, "density_g_per_cm3": 4.06, "volume_Å3_per_atom": 18.06, "magnetic_order": "none", "dimensions_of_bonding": 3, "is_polar": false, "nearest_neighbours_Å": {"Si–Si": 2.38, "Ti–Si": 2.55, "Y–Si": 3.04}, "neighbours": {"Y": "12 Si (6 at 3.04 and 6 at 3.18 Å) [distorted anticuboctahedron]", "Ti": "6 Si at 2.55 Å and 2 Ti at 2.87 Å", "Si": "2 Si at 2.38 Å, 2 Ti at 2.55 Å and 4 Y (2 at 3.04 and 2 at 3.18 Å)"}, "shortest_distances_of_other_pairs_Å": {"Y–Ti": 3.77}, "lowest_mixture_of_other_formulas": [{"formula": "Y3Si5", "space_group": "P-62c", "share_of_atoms": 0.533, "formation_energy_eV_per_atom": -0.725, "structure_is_from": "our own calculations"}, {"formula": "TiSi", "space_group": "Pnma", "share_of_atoms": 0.267, "formation_energy_eV_per_atom": -0.796, "structure_is_from": "the Materials Project"}, {"formula": "TiSi2", "space_group": "Cmcm", "share_of_atoms": 0.2, "formation_energy_eV_per_atom": -0.547, "structure_is_from": "the Materials Project"}], "energy_above_that_mixture_meV_per_atom": 73}, "structure": {"cell": {"a": 6.032, "c": 5.733}, "sites": [["Y", "2c", "1/3", "2/3", 0.25], ["Ti", "2a", 0, 0, 0], ["Si", "6h", 0.7981, 0.5962, 0.25]], "relaxed_in": "r²SCAN", "before_relaxation": {"source": "a calculated one from the Alexandria database", "space_group": "P6_3/mmc", "cell": {"a": 6.047, "c": 5.718}, "sites": [["Y", "2c", "1/3", "2/3", 0.25], ["Ti", "2a", 0, 0, 0], ["Si", "6h", 0.7985, 0.597, 0.25]]}}, "notes_on_the_results": {"notes": ["No lower state came from starting with parallel spins.", "Its electrons could fill whole bands, but these overlap the next by at least 1.05 eV."]}, "run_times": {"relaxation_and_ground_state": ["The learned potential PET-MAD, first guess at the structure, which DFT may not use (10 atoms): 14 s on 4 vCPUs (AMD EPYC).", "r²SCAN single point, 5 runs (10 atoms): from 6 s (4×4×4 k-mesh, spin-polarised) to 10 s (6×6×6 k-mesh, spin-polarised, light settings) on 4 vCPUs (AMD EPYC), summing to 37 s.", "r²SCAN relaxation (10 atoms, 252 k-points, 6 steps): 10 s on 4 vCPUs (AMD EPYC).", "r²SCAN single point with band energies (10 atoms, 7×7×7 k-mesh, bands at 132 k-points): 4 s on 16 vCPUs (AMD EPYC).", "Together these used 5.1 vCPU-minutes."]}}